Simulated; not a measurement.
{"formula": "ErPt3", "space_group": "Pm-3m", "property": "a structure, formation energy and energy above competing phases from up to four learned potentials", "method": {"name": "a look by learned potentials, starting from the crystal as relaxed in r²SCAN", "program": "UPET 0.3.1; MACE 0.3.16; ASE 3.30", "run_in": "the learned potential PET-OMat", "as_run": ["Learned potentials relaxed the crystal again, with its symmetry kept, so the structure and all values here come from their relaxations and not from DFT's. They give no moments and no gap. This is PET-OMat's structure."], "in_general": "Up to four learned potentials, and not DFT, relax the crystal, its elements and its likeliest competing phases: PET-MAD 1.6 and PET-OMATPES, which learned r²SCAN, and PET-OMat and MACE-MPA-0, which learned PBE. The first that suits it gives the values. None has dispersion or tells magnetic orders apart. For nine in ten dense, nonmagnetic crystals, volume was within 1% of r²SCAN's, and energy above competing phases within 25 meV per atom. ASE relaxes each structure, and our own scripts compare their energies. A gas is taken as a solid, with a fixed correction to r²SCAN's gas in the potentials that learned that functional.", "caveats": ["PET-OMat learned PBE, so this tool's usual accuracy against r²SCAN doesn't hold here. In our tests its volumes were typically 2% larger than r²SCAN's, and its formation energies up to 0.3 eV per atom higher, though most of that cancelled in the energy above competing phases.", "Our PAW files hold the 4f electrons of Er in the core, as those of a trivalent ion, so its 4f moments and levels are left out unless a method treats that shell by name."]}, "notes": ["potential | learned from | space group | volume (Å³ per atom) | formation energy (eV per atom) | height above the lowest mixture (meV per atom)", "PET-MAD is left out, since it didn't learn Er soundly. PET-OMATPES is left out, since it learned Er with 4f in the valence, where our DFT holds it in the core.", "PET-OMat learned PBE, so this tool's usual accuracy against r²SCAN doesn't hold here. In our tests its volumes were typically 2% larger than r²SCAN's, and its formation energies up to 0.3 eV per atom higher, though most of that cancelled in the energy above competing phases.", "Fixed settings of the potentials' relaxations of a crystal and its competing phases, unless a run says otherwise: BFGS moves the atoms and the cell together, in steps of up to 0.15 Å, until the forces are under 0.003 eV/Å or ten energies in a row lie within 0.04 meV per atom. It stops after 300 steps, or fewer in a cell of over 20 atoms, and has then settled only if its energy moved by under 2 meV per atom in the last fifth of those steps."], "structure": {"cell": {"a": 4.066}, "sites": [["Er", "1a", 0, 0, 0], ["Pt", "3c", 0, 0.5, 0.5]], "relaxed_in": "r²SCAN", "starting_structure": "a measured one from the Crystallography Open Database"}, "values": {"volume_in_a_learned_potential_at_its_own_relaxed_structure_in_Å³_per_atom": 17.19, "formation_energy_in_a_learned_potential_at_its_own_relaxed_structures_in_eV_per_atom": -1.061, "energy_above_competing_phases_in_a_learned_potential_at_its_own_relaxed_structures_in_meV_per_atom": -130}, "notes_on_the_results": {"notes": ["Learned potentials relaxed the crystal again, with its symmetry kept, so the structure and all values here come from their relaxations and not from DFT's. They give no moments and no gap. This is PET-OMat's structure.", "Relaxed ErPt₃: space group Pm-3m, 4 atoms in the primitive cell, 17.19 Å³ per atom, 18.17 g/cm³", "{\"group\": \"Pm-3m\", \"cell\": {\"a\": 4.097}, \"sites\": [[\"Er\", \"1a\", 0, 0, 0], [\"Pt\", \"3c\", 0, 0.5, 0.5]]}", "Neighbours: Er has 12 Pt at 2.90 Å [cuboctahedron]. Pt has 4 Er at 2.90 Å and 8 Pt at 2.90 Å [cuboctahedron].", "PET-OMat | PBE | Pm-3m | 17.19 | −1.061 | −130", "MACE-MPA-0 | PBE | Pm-3m | 17.58 | −1.069 | −145", "Each potential's energies are on its own scale. It relaxed the elements too, and the listed phases that were likeliest to compete: 5 compounds of other formulas. In PET-OMat the energy above these competing phases is −130 meV per atom, which is the height above the mixture.", "In each potential, the lowest mixture is 62% ErPt₄ (structure by analogy, space group C2/m) and 38% ErPt₂ (from the Materials Project, space group Fd-3m), by atoms.", "Relaxing the crystal took 3 steps in PET-OMat and 3 steps in MACE-MPA-0."]}, "run_times": {"this_calculation": ["The learned potentials MACE-MPA-0 and PET-OMat, relaxation in each, 9 runs: from 7 s (4 atoms) to 17 s (36 atoms) on 4 vCPUs (Intel Xeon), summing to 1.7 min.", "The learned potentials MACE-MPA-0, PET-MAD, PET-OMat and PET-OMATPES, relaxation in each (1 atom): 28 s on 4 vCPUs (AMD EPYC).", "Together these used 8.5 vCPU-minutes."]}}